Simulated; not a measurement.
{"formula": "HfPdAgZn", "space_group": "F-43m", "property": "orbital make-up of the electronic states", "method": {"name": "r²SCAN, with Löwdin's projections of the states", "program": "our DFT code", "known_error": "In our tests on 61 crystals, our DFT code and VASP agreed within 0.05 eV on a centre and 1 point on a share nine times in ten, but another choice of orbitals often changes a share by 10 to 60% of itself, and typically moves a centre by 0.1 eV, or by 0.3 for an early metal's d and 0.7 for a metal's p."}, "notes": ["Our DFT code projects the states on free atoms' orbitals, made orthogonal by Löwdin's method, and our own script averages over energy, so counts and shares are approximate.", "A shell's centre is the mean energy of the middle 80% of its filled states, over all its element's atoms, and its marks are the means around their 10% and 90% points. Its count includes its share of the bonds, so a formally empty shell has one too.", "In our tests against measurement (in arXiv:1505.05245 and arXiv:2007.11150), r²SCAN put the d states of Zn and Cd 1.6 to 3.2 eV too high.", "Energies are from the Fermi level, and states are counted down to −12 eV, or −17 for Hf 5d and Zn 3d. A shell may have gaps between its marks, so its centre is a mean and needn't be a level. Weight in a distant band can pull a mark far out, and the centre too.", "Densities of states are of both spins, and are converged to about 5%, except beside narrow peaks and in dips. Those at the Fermi level are averaged over about 0.1 eV, so beside a steep edge they take in its tail.", "The rest of the states lies in shells that aren't named, such as most elements' outer s, or in no orbital, as between the atoms. Most metals' empty p shells aren't projected on, so their neighbours' counts and shares take in part of that weight.", "These states are calculated without spin–orbit coupling, which would split Hf 5d."], "structure": {"cell": {"a": 6.435}, "sites": [["Hf", "4a", 0, 0, 0], ["Pd", "4c", 0.25, 0.25, 0.25], ["Ag", "4d", 0.75, 0.75, 0.75], ["Zn", "4b", 0.5, 0.5, 0.5]], "relaxed_in": "r²SCAN", "starting_structure": "a calculated one from the Open Quantum Materials Database"}, "values": {"filled_shells": {"Hf 5d": {"electrons_per_atom": 3.2, "centre_eV": -2.61, "lower_mark_eV": -6.3, "upper_mark_eV": -0.3}, "Pd 4d": {"electrons_per_atom": 9.3, "centre_eV": -3.58, "lower_mark_eV": -5.1, "upper_mark_eV": -2.5}, "Ag 4d": {"electrons_per_atom": 9.7, "centre_eV": -5.76, "lower_mark_eV": -6.7, "upper_mark_eV": -4.5}, "Zn 3d": {"electrons_per_atom": 10.0, "centre_eV": -7.36, "lower_mark_eV": -7.5, "upper_mark_eV": -6.6}}, "states_at_the_fermi_level_per_eV_per_atom": 0.56, "mean_states_per_eV_per_atom_in_ranges_from_the_fermi_level": {"−1.5 to 0 eV": 0.52, "−0.3 to 0 eV": 0.53, "0 to 0.3 eV": 0.57, "0 to 1.5 eV": 0.35}, "shares_at_the_fermi_level_percent": {"Hf 5d": 61, "Pd 4d": 11, "Ag 4d": 5, "the rest": 23}, "states_at_the_fermi_level_per_eV_per_atom_of_its_element": {"Hf 5d": 1.36, "Pd 4d": 0.25, "Ag 4d": 0.11, "Zn 3d": 0.009}}, "ground_state": {"method": "r²SCAN", "program": "our DFT code", "energy_above_hull_meV_per_atom": 113, "magnetic_order": "none"}, "notes_on_the_results": {"notes": ["Within 1.5 eV of the Fermi level the density of states, per eV and atom and averaged over about 0.1 eV, is highest (0.58) at +0.10 eV. It stays above half of that from −1.68 to +0.58 eV, which reaches beyond those 1.5 eV. Within 1.5 eV of the Fermi level it is lowest (0.20) at +0.90 eV."]}, "run_times": {"this_property": ["Our DFT code, r²SCAN single point with density of states (4 atoms, 10×10×10 k-mesh, 18×18×18 k-mesh for the density of states): 34 s on 4 vCPUs (Intel Xeon)."]}}